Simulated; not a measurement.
{"formula": "Mn2GeSe4", "space_group": "I-42m", "property": "refractive index and optical absorption", "method": {"name": "r²SCAN+rVV10 by independent particles, moved to HSE06's gap, without excitons, local fields, phonons or spin–orbit coupling", "program": "dft", "known_error": "We have no test on magnets, and in our tests on 54 other crystals with direct gaps over 1.2 eV, it missed the refractive index measured below the gap by 3% on average."}, "notes": ["In a magnet one shift for all transitions is crude, and those within an ion's own shell, which colour many such crystals, are missing.", "The onsets share the error of HSE06's gap. In our tests on eight chalcogenides of divalent manganese, HSE06 missed the measured gap by 0.3 eV on average, and was about 1 eV too narrow in the one oxide.", "Coordinates of k are in the reciprocal axes of the conventional cell.", "The remaining notes are on the crystal's structure and ground state.", "Without a U, the gap in r²SCAN+rVV10 of a compound with moments on an open d shell can be several times too narrow.", "r²SCAN+rVV10 can choose the wrong magnetic order, or give one to a crystal that really has none."], "values": {"refractive_index_at_long_wavelengths": 2.54, "electronic_permittivity": 6.45, "refractive_index_at_589_nm": 2.78, "refractive_index_at_589_nm_by_polarisation": {"across c": 2.79, "along c": 2.77}, "birefringence_at_long_wavelengths": 0.033, "birefringence_at_589_nm": 0.014, "abbe_number": null, "onset_of_direct_absorption_at_1_per_μm_eV": 2.77, "onset_above_band_gap_eV": 0.36, "onset_of_direct_absorption_at_10_per_μm_eV": 2.83, "direct_absorption_at_589_nm_per_μm": 0, "efficiency_of_an_ideal_solar_cell_0.5_μm_thick_by_direct_absorption_percent": 6.5}, "structure": {"cell": {"a": 5.802, "c": 10.651}, "sites": [["Mn", "4d", 0, 0.5, 0.25], ["Ge", "2a", 0, 0, 0], ["Se", "8i", 0.2479, 0.2479, 0.1143]], "relaxed_in": "r²SCAN+rVV10", "starting_structure": "a calculated one from the Alexandria database"}, "ground_state": {"method": "r²SCAN+rVV10", "program": "dft", "energy_above_hull_meV_per_atom": 23, "magnetic_order": "antiferromagnetic"}, "notes_on_the_results": {"notes": ["Every transition is moved up by 0.74 eV, which makes the least direct gap 2.75 eV, as in HSE06. The band gap in HSE06 is 2.41 eV, and without phonons nothing is absorbed between the two.", "The transition across r²SCAN+rVV10's least direct gap, at the zone-boundary point k = (0.5, 0.5, 0), is weak: its Kane energy 2|p|²/m is 0.17 eV, as a mean over polarisations (0.26 across c and 0.00 along c). The first transition at that point whose mean Kane energy is 1 eV or more lies 0.22 eV higher. But absorption is strong just above that gap, so the transition across the least direct gap doesn't describe the edge.", "The polarisations' onsets lie close together: their spread, from where one reaches 1 per μm to where all do, is 0.02 eV.", "Up to 10 eV, the mean ε₂, smoothed by 0.1 eV, has peaks of 4.9 at 3.2 eV, 8.5 at 4.1 eV, 7.7 at 6.0 eV and 6.3 at 8.7 eV.", "The mean index rises by 0.2905 from 656 to 486 nm, for an Abbe number of 6.1, which doesn't count, since the crystal absorbs at or near those wavelengths.", "Sunlight (AM1.5G) offers 7.3 mA/cm² above the band gap of 2.41 eV, of which a film 500 nm thick on a mirror, with no reflection at its front, absorbs 3.4 by direct transitions. With only the radiative loss of a perfect absorber with that gap, a film's efficiency would be 6.5%. With so indirect a gap a real film also absorbs with a phonon's help, as silicon does, and could be far more efficient.", "The remaining notes are on the crystal's structure and ground state.", "Another structure of this formula, a measured one (COD 1536321) in space group Pnma, lies 21 meV per atom below the crystal."]}, "run_times": {"this_property": ["HSE06 single point with band energies (7 atoms, 75 k-points, bands at 6 k-points, spin-polarised): 45 s on 16 vCPUs (AMD EPYC).", "r²SCAN+rVV10 single point with independent-particle optics (7 atoms, 245 k-points, 98 bands, k·p interpolation between the k-points, spin-polarised): 1.8 min on 4 vCPUs (AMD EPYC).", "r²SCAN+rVV10 single point with independent-particle optics (7 atoms, 245 k-points, 1 k-point for the optics, 23 empty bands, spin-polarised): 81 s on 4 vCPUs (AMD EPYC).", "Together these used 25 vCPU-minutes."]}}